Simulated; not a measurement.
{"material": "amorphous SiO₂/largely crystalline HfO₂ with an oxide layer of 50% Dy and 50% La", "family": "dipole layers between amorphous silica and largely crystalline hafnia", "design": {"dopant": "La", "codopant": "Dy", "share": 50}, "added_cations_1e14_per_cm2": {"Dy": 3.63, "La": 3.63}, "method": "Learned potentials made this structure. NEP89 quenched the two films, and PET-MAD relaxed them, and then, with every mass set to 25 u, melted the middle of the stack at 5000 K, held it at 3200 K for 4.5 ps, cooled it to 1400 K in 9 ps and then to 100 K, and relaxed it. r²SCAN in our DFT code at 500 eV (PAW, Γ point, dipole correction) then relaxed it for up to 12 steps, towards 0.12 eV/Å. Atoms tagged 0 stayed where the potentials put them, and those tagged 2 moved as one body. The undoped stacks' and crystalline oxides' values were calculated beforehand in our DFT code, with the same PAW files. A threshold shift is the vacuum step of a blank, which is the same stack with a layer of HfO₂, less this stack's. The learned potential is poor for open 4f shells, so it melted Y in place of Dy, and only the DFT relaxation tells the two apart. There Dy is trivalent, with its 4f electrons held in the core, so their levels are left out of the gap.", "check_against_measurements": "This method missed its check: for six elements, differences between mean shifts were 0.32 V off, where 0.25 was allowed and predicting no change gives 0.44. That supports a large change's direction, and not its size. The other quantities are unchecked. Measured with Dy alone, in other stacks: about −0.25 V from a 1 nm cap, of which an unknown share reached the interface (Van Elshocht et al., Journal of Vacuum Science and Technology B 27, 209, 2009).", "limits": "There is no silicon channel, gate metal or fixed charge, and the layer was put at the interface by hand. The potentials have no explicit long-range electrostatics. PET-MAD's energies favour large dipoles more than r²SCAN's do, so it probably exaggerates differences between layers. The slab's free faces can set its gap. The melt's height is fixed by an assumed volume for each oxide, which the added thickness mostly repeats.", "note": "This is one small glass. Its step scatters from glass to glass by 0.6 to 1.2 V, depending on the layer, so only the mean of many is a prediction. A state's shares are as our DFT code divides it among the atoms, and another division would give other shares.", "caution": "Some of these results are doubtful; see the notes after them.", "zero_of_the_shifts": "The blank only adds HfO₂ to HfO₂, which should shift nothing, yet its vacuum step lies 0.26 ± 0.05 V from that of the stack with no layer, for an unknown cause. So the zero of these shifts is unsure by about that much, and those from the blank were mostly more negative than the measured ones.", "threshold_shift_of_all_cells_V": {"mean": -0.479, "standard_error": 0.073, "cells": 128, "mean_from_the_stack_with_no_layer": -0.215}, "r2SCAN": {"vacuum_step_hafnia_less_silica_eV": -1.583, "slab_gap_eV": 4.375, "highest_filled_state_shares": {"O": 0.94, "Si": 0.03, "Hf": 0.0, "La": 0.01, "Dy": 0.02}, "lowest_empty_state_shares": {"O": 0.47, "Si": 0.0, "Hf": 0.46, "La": 0.06, "Dy": 0.02}, "threshold_shift_V": -0.194, "largest_force_left_eV_per_angstrom": 0.153, "dopants": {"Dy": {"effective_coordination_number": 5.66, "oxygen_bond_angstrom": 2.271, "share_of_its_oxygens_on_Si": 0.41, "share_of_its_oxygens_on_Hf": 0.64}, "La": {"effective_coordination_number": 5.4, "oxygen_bond_angstrom": 2.452, "share_of_its_oxygens_on_Si": 0.58, "share_of_its_oxygens_on_Hf": 0.47}}, "Si_O_Si_bridges": 41, "oxygens_on_one_Si": 14, "O_O_bonds": 0}, "structure_from_the_learned_potentials": {"cell_angstrom": [10.5, 10.5, 30.0], "elements": "O O Si O Si Si Si O O O O Si O O O O O O O Si O Si O Si O Si Si O O Si O Si O O O O O Si O O Si O Si Si O O Si O O O O Si Si O O O Si O Si O O O O O O O O Si O Si Si O O O O O Hf O O Hf Hf Hf O O Hf O O O O O Hf O O Hf Hf Hf Hf O O O O O Hf O Hf O O O Hf O O O O O O O Hf Hf Hf Hf Hf O Hf Hf O O O O O O Hf O O Hf O O O Hf O O Hf O O O O O O La O O O O La La O Dy O La Dy O O Dy O Dy", "tags": "10101110010010010110101010010010010000111011101000000100111001110110001011212111111121122221121212111121122121122222111111212111111121111221111111111111111111111111", "positions_angstrom": [[3.736, 1.384, 10.175], [4.858, 1.587, 7.773], [5.014, 6.905, 9.666], [4.294, 5.002, 6.851], [10.199, 1.405, 10.853], [2.528, 1.011, 11.242], [4.899, 7.873, 13.897], [9.667, 4.363, 6.255], [8.791, 8.791, 8.399], [2.33, 9.896, 11.493], [9.619, 6.216, 7.919], [8.195, 3.984, 6.876], [4.274, 5.971, 10.772], [8.882, 0.385, 5.304], [7.023, 5.058, 6.52], [9.562, 2.867, 10.666], [2.601, 3.229, 6.039], [2.79, 1.717, 12.649], [6.889, 2.857, 10.437], [2.325, 1.642, 6.14], [5.61, 10.402, 17.338], [7.65, 1.052, 6.15], [3.549, 8.628, 13.498], [9.894, 7.629, 8.655], [5.338, 10.436, 11.733], [5.708, 5.776, 7.108], [1.197, 8.036, 6.379], [8.603, 6.878, 12.669], [0.794, 8.129, 7.977], [0.125, 5.529, 6.825], [5.789, 8.039, 10.522], [8.999, 10.402, 8.404], [2.305, 1.253, 7.743], [1.631, 6.3, 14.684], [0.942, 1.291, 5.398], [7.701, 0.554, 7.702], [5.988, 5.991, 8.695], [3.509, 1.893, 8.65], [7.806, 9.544, 11.515], [6.214, 8.456, 13.189], [4.205, 5.31, 12.235], [0.524, 9.231, 5.527], [6.271, 9.162, 11.634], [2.144, 8.995, 12.806], [1.251, 1.521, 10.385], [8.339, 3.732, 8.473], [1.428, 6.096, 13.078], [3.242, 3.494, 8.66], [4.696, 9.592, 7.216], [5.389, 7.23, 6.446], [7.774, 2.646, 6.097], [4.857, 0.524, 6.515], [4.173, 8.086, 7.124], [8.374, 5.078, 10.844], [3.883, 7.493, 8.617], [3.593, 0.827, 5.531], [8.242, 3.606, 10.084], [4.888, 7.945, 15.492], [9.415, 6.186, 11.448], [1.544, 5.079, 7.485], [6.196, 0.616, 5.616], [10.26, 0.855, 12.371], [5.153, 4.058, 12.483], [9.913, 7.23, 10.267], [0.556, 6.672, 5.758], [9.367, 0.41, 9.876], [0.16, 5.455, 12.27], [10.387, 0.167, 5.884], [2.803, 8.039, 6.263], [2.924, 4.26, 7.254], [8.075, 2.048, 14.608], [10.269, 0.291, 7.494], [4.941, 2.786, 21.511], [8.402, 0.916, 21.903], [6.027, 4.489, 22.872], [7.062, 2.421, 20.241], [1.752, 6.236, 23.849], [5.05, 6.283, 21.22], [5.837, 4.933, 18.544], [1.483, 9.3, 19.59], [7.103, 4.377, 17.05], [4.32, 6.252, 19.068], [6.762, 1.128, 14.916], [8.399, 8.152, 21.898], [9.438, 0.987, 23.627], [8.981, 4.256, 18.049], [1.637, 0.735, 19.695], [6.026, 0.989, 22.88], [8.224, 2.737, 23.974], [3.082, 7.987, 23.81], [6.915, 6.242, 22.254], [4.008, 2.871, 17.652], [2.687, 6.246, 22.077], [1.753, 9.733, 23.853], [3.935, 7.963, 22.006], [6.916, 2.738, 22.254], [1.175, 2.826, 20.231], [8.222, 6.231, 23.969], [7.679, 6.311, 20.318], [0.675, 4.646, 20.595], [9.773, 2.486, 20.132], [5.629, 3.77, 15.597], [9.439, 4.487, 23.614], [7.15, 9.856, 20.138], [10.162, 2.707, 16.867], [3.078, 0.985, 23.8], [0.001, 2.729, 22.911], [7.233, 6.068, 15.916], [6.916, 9.739, 22.257], [8.446, 4.428, 21.832], [9.034, 1.113, 17.797], [8.221, 9.733, 23.98], [10.5, 6.235, 22.913], [10.5, 9.733, 22.922], [6.025, 7.989, 22.881], [0.713, 4.482, 24.687], [4.006, 4.592, 22.004], [4.027, 0.959, 21.958], [5.389, 1.704, 16.25], [9.358, 5.01, 19.953], [5.201, 2.969, 19.312], [1.202, 3.008, 18.186], [9.438, 7.987, 23.623], [8.66, 8.119, 19.814], [3.08, 4.489, 23.799], [8.362, 8.804, 17.953], [4.336, 1.098, 19.702], [2.518, 9.707, 21.918], [0.964, 3.301, 15.439], [3.215, 6.164, 17.396], [4.976, 9.651, 19.076], [4.958, 9.688, 21.331], [0.712, 0.987, 24.696], [8.536, 0.978, 19.802], [3.264, 7.958, 19.994], [0.727, 8.846, 17.67], [0.773, 0.828, 16.497], [1.751, 2.734, 23.847], [0.711, 7.982, 24.694], [3.113, 9.598, 18.129], [9.702, 9.934, 16.844], [3.693, 4.404, 19.948], [6.529, 2.502, 17.754], [2.489, 2.632, 21.899], [8.682, 9.016, 15.402], [1.269, 9.608, 14.039], [9.418, 1.179, 14.884], [3.105, 4.254, 15.898], [1.456, 7.592, 12.376], [3.466, 1.542, 15.567], [9.962, 9.741, 19.976], [10.111, 6.851, 19.551], [2.477, 8.069, 16.21], [7.156, 5.078, 13.712], [8.385, 3.324, 15.658], [1.246, 1.402, 14.237], [2.671, 5.1, 12.673], [9.229, 9.239, 13.149], [5.788, 2.005, 11.962], [7.661, 2.784, 13.221], [4.863, 6.308, 13.408], [2.579, 1.219, 17.69], [5.58, 7.788, 18.475], [6.846, 8.192, 16.525]]}, "structure_after_r2SCAN": {"cell_angstrom": [10.5, 10.5, 30.0], "elements": "O O Si O Si Si Si O O O O Si O O O O O O O Si O Si O Si O Si Si O O Si O Si O O O O O Si O O Si O Si Si O O Si O O O O Si Si O O O Si O Si O O O O O O O O Si O Si Si O O O O O Hf O O Hf Hf Hf O O Hf O O O O O Hf O O Hf Hf Hf Hf O O O O O Hf O Hf O O O Hf O O O O O O O Hf Hf Hf Hf Hf O Hf Hf O O O O O O Hf O O Hf O O O Hf O O Hf O O O O O O La O O O O La La O Dy O La Dy O O Dy O Dy", "tags": "10101110010010010110101010010010010000111011101000000100111001110110001011212111111121122221121212111121122121122222111111212111111121111221111111111111111111111111", "positions_angstrom": [[3.657, 1.339, 10.155], [4.858, 1.587, 7.773], [5.007, 6.899, 9.65], [4.294, 5.002, 6.851], [10.117, 1.422, 10.823], [2.39, 0.976, 11.16], [4.56, 7.64, 13.663], [9.667, 4.363, 6.255], [8.791, 8.791, 8.399], [2.021, 9.869, 11.287], [9.619, 6.216, 7.919], [8.195, 3.984, 6.876], [4.252, 5.934, 10.698], [8.882, 0.385, 5.304], [7.023, 5.058, 6.52], [9.386, 2.833, 10.664], [2.601, 3.229, 6.039], [2.619, 1.637, 12.583], [6.715, 2.723, 10.265], [2.325, 1.642, 6.14], [5.279, 10.356, 16.949], [7.65, 1.052, 6.15], [3.365, 8.162, 12.76], [9.894, 7.629, 8.655], [4.829, 10.278, 11.826], [5.708, 5.776, 7.108], [1.197, 8.036, 6.379], [8.359, 6.894, 12.502], [0.794, 8.129, 7.977], [0.125, 5.529, 6.825], [5.774, 8.046, 10.503], [8.999, 10.402, 8.404], [2.305, 1.253, 7.743], [1.387, 6.222, 14.432], [0.942, 1.291, 5.398], [7.701, 0.554, 7.702], [5.988, 5.991, 8.695], [3.509, 1.893, 8.65], [7.35, 9.935, 11.69], [5.964, 8.265, 13.155], [4.0, 5.139, 12.062], [0.524, 9.231, 5.527], [5.942, 9.168, 11.699], [1.944, 8.866, 12.534], [1.146, 1.611, 10.321], [8.339, 3.732, 8.473], [1.16, 6.052, 12.839], [3.242, 3.494, 8.66], [4.696, 9.592, 7.216], [5.389, 7.23, 6.446], [7.774, 2.646, 6.097], [4.857, 0.524, 6.515], [4.173, 8.086, 7.124], [8.1, 5.013, 10.803], [3.883, 7.493, 8.617], [3.593, 0.827, 5.531], [8.06, 3.522, 10.043], [4.345, 7.937, 15.211], [9.174, 6.128, 11.339], [1.544, 5.079, 7.485], [6.196, 0.616, 5.616], [10.181, 0.818, 12.318], [4.865, 3.826, 12.253], [9.754, 7.197, 10.235], [0.556, 6.672, 5.758], [9.322, 0.332, 9.91], [-0.13, 5.336, 12.153], [10.387, 0.167, 5.884], [2.803, 8.039, 6.263], [2.924, 4.26, 7.254], [7.761, 2.026, 14.334], [10.269, 0.291, 7.494], [4.426, 2.726, 21.17], [7.877, 0.858, 21.564], [5.499, 4.435, 22.529], [6.572, 2.399, 19.915], [1.224, 6.182, 23.506], [4.527, 6.232, 20.89], [5.383, 4.91, 18.218], [1.068, 9.281, 19.343], [6.671, 4.356, 16.755], [3.844, 6.233, 18.754], [6.369, 1.179, 14.498], [7.882, 8.129, 21.549], [8.909, 0.933, 23.284], [8.535, 4.212, 17.744], [1.213, 0.731, 19.491], [5.497, 0.935, 22.536], [7.695, 2.683, 23.63], [2.554, 7.933, 23.467], [6.387, 6.188, 21.911], [3.603, 2.867, 17.276], [2.16, 6.177, 21.758], [1.224, 9.679, 23.509], [3.395, 7.9, 21.655], [6.387, 2.684, 21.911], [0.659, 2.79, 19.943], [7.693, 6.177, 23.626], [7.161, 6.279, 19.997], [0.156, 4.613, 20.302], [9.258, 2.454, 19.839], [5.254, 3.72, 15.282], [8.911, 4.434, 23.271], [6.625, 9.837, 19.783], [9.766, 2.642, 16.557], [2.55, 0.931, 23.457], [-0.528, 2.675, 22.567], [6.821, 6.062, 15.631], [6.387, 9.685, 21.914], [7.91, 4.375, 21.501], [8.593, 1.091, 17.496], [7.692, 9.679, 23.637], [9.972, 6.181, 22.57], [9.971, 9.679, 22.579], [5.496, 7.935, 22.538], [0.184, 4.428, 24.344], [3.48, 4.53, 21.669], [3.506, 0.917, 21.599], [4.99, 1.687, 15.897], [8.85, 4.958, 19.64], [4.744, 2.972, 18.963], [0.743, 2.941, 17.933], [8.909, 7.933, 23.279], [8.182, 8.072, 19.47], [2.552, 4.435, 23.456], [7.855, 8.76, 17.614], [3.906, 1.087, 19.305], [1.968, 9.618, 21.566], [0.649, 3.216, 15.205], [2.768, 6.099, 17.086], [4.666, 9.684, 18.691], [4.416, 9.639, 20.979], [0.184, 0.933, 24.353], [8.052, 0.957, 19.467], [2.642, 7.778, 19.691], [0.281, 8.773, 17.447], [0.403, 0.73, 16.302], [1.223, 2.68, 23.504], [0.183, 7.928, 24.351], [2.692, 9.583, 17.923], [9.295, 9.89, 16.623], [3.214, 4.36, 19.607], [6.102, 2.464, 17.435], [1.994, 2.616, 21.584], [8.408, 8.971, 15.097], [1.309, 9.466, 13.912], [9.066, 1.159, 14.74], [2.742, 4.315, 15.544], [1.001, 7.573, 12.189], [3.082, 1.329, 15.345], [9.459, 9.723, 19.62], [9.584, 6.782, 19.194], [2.029, 8.075, 16.025], [6.952, 5.016, 13.456], [8.0, 3.327, 15.363], [1.078, 1.282, 14.117], [2.415, 5.101, 12.364], [9.061, 9.208, 12.893], [5.683, 1.798, 11.849], [7.525, 2.758, 12.919], [4.647, 6.03, 13.345], [2.19, 1.223, 17.478], [5.072, 7.778, 18.14], [6.446, 8.205, 16.08]]}, "notes_on_the_results": {"known_limit": "Where our DFT code holds a lanthanide's 4f shell in the core, it uses pslibrary's PAW files with an added f projector. That projector was set by agreement with VASP, so a repeat in VASP isn't wholly independent. "}, "run_times": ["melt and quench of 2 cells with the learned potential PET-MAD, 64 runs (164 atoms): 2,774 to 5,912 s each on 4 vCPUs (AMD EPYC, Intel Xeon).", "r²SCAN relaxation in our DFT code, 128 runs (164 atoms): 111 to 2,070 s each on 16 vCPUs (AMD EPYC, Intel Xeon).", "HSE06 single point in our DFT code, 4 runs (164 atoms): 469 to 1,177 s each on 16 vCPUs (AMD EPYC, Intel Xeon)."]}